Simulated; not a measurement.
{"formula": "K2HoYTe4", "space_group": "P2/m", "property": "refractive index and optical absorption", "method": {"name": "r²SCAN+rVV10 by independent particles, moved to HSE06's gap, without excitons, local fields, phonons or spin–orbit coupling", "program": "our DFT code", "known_error": "We have no test with 4f electrons held in the core, and in our tests on 54 other crystals with direct gaps over 1.2 eV, it missed the refractive index measured below the gap by 3% on average."}, "notes": ["If p, d or f levels of Te form a band edge, spin–orbit coupling mixes them, which can brighten a weak or forbidden transition, though not one that parity forbids. The 4f electrons of Ho are held in the core, so every transition from or to them is missing, and the real crystal can absorb light below these onsets.", "The onsets share the error of HSE06's gap. In our tests on six semiconductors with 4f electrons in the core, HSE06's gap was narrower than the measured one, mostly an edge of absorption, by 0.35 eV on average and by up to 0.6.", "The remaining notes are on the crystal's structure and ground state.", "Ho is calculated as trivalent, with its 4f electrons held in the core, so their moment and levels are left out. Its PAW file is pslibrary's, regenerated with an added f projector that was set by agreement with VASP.", "The gap in r²SCAN+rVV10 is typically 20 to 30% too narrow, by our tests.", "With spin–orbit coupling a gap in r²SCAN+rVV10 is usually too narrow, so it needn't be nearer the real one than the gap without.", "The ground state's values with spin–orbit coupling are our DFT code's without it, plus the changes that VASP finds in r²SCAN, since our DFT code can't add it with our PAW files that hold 4f electrons in the core."], "caution": "Some of these results are doubtful; see the notes after them.", "values": {"refractive_index_at_long_wavelengths": 2.49, "electronic_permittivity": 6.18, "refractive_index_at_589_nm": 2.77, "refractive_index_at_589_nm_by_polarisation": {"perpendicular to the ab plane": 2.57, "along b": 2.87, "along a": 2.87}, "birefringence_at_long_wavelengths": 0.165, "birefringence_at_589_nm": 0.295, "abbe_number": null, "onset_of_direct_absorption_at_1_per_μm_eV": 2.92, "onset_above_band_gap_eV": 0.98, "onset_of_direct_absorption_at_10_per_μm_eV": 2.97, "direct_absorption_at_589_nm_per_μm": 0, "efficiency_of_an_ideal_solar_cell_0.5_μm_thick_by_direct_absorption_percent": 3.5}, "structure": {"cell": {"a": 7.709, "b": 4.45, "c": 8.496, "beta": 107.62}, "sites": [["K", "1a", 0, 0, 0], ["K", "1e", 0.5, 0.5, 0], ["Ho", "1f", 0, 0.5, 0.5], ["Y", "1g", 0.5, 0, 0.5], ["Te", "2m", 0.2355, 0, 0.7107], ["Te", "2n", 0.2612, 0.5, 0.2884]], "relaxed_in": "r²SCAN+rVV10", "starting_structure": "a calculated one from the Alexandria database"}, "ground_state": {"method": "r²SCAN+rVV10", "program": "our DFT code", "energy_above_hull_meV_per_atom": 0, "magnetic_order_without_4f_moments": "none"}, "notes_on_the_results": {"notes": ["Every transition is moved up by 0.37 eV, which makes the least direct gap 1.95 eV, as in HSE06. That is also its band gap, to within 0.02 eV.", "The transition across r²SCAN+rVV10's least direct gap, at Γ, is forbidden or nearly so: its Kane energy 2|p|²/m is under 0.01 eV. The first transition at that point whose mean Kane energy is 1 eV or more lies 1.00 eV higher.", "Direct absorption that is under 1 per μm, but can still matter in a thick piece, begins at the least direct gap of 1.95 eV.", "The polarisations' onsets lie close together: their spread, from where one reaches 1 per μm to where all do, is 0.06 eV.", "Up to 9 eV, the mean ε₂, smoothed by 0.1 eV, has peaks of 12 at 3.2 eV, 9.3 at 5.3 eV and 8.7 at 6.3 eV.", "The mean index rises by 0.3403 from 656 to 486 nm, for an Abbe number of 5.2, which doesn't count, since the crystal absorbs at or near those wavelengths.", "Sunlight (AM1.5G) offers 15.9 mA/cm² above the band gap of 1.94 eV, of which a film 500 nm thick on a mirror, with no reflection at its front, absorbs 2.4. With only the radiative loss of a perfect absorber with that gap, a film's efficiency would be 3.5%.", "Spin–orbit coupling, which is left out, narrows the least direct gap by an estimated 0.30 eV, and may move the onsets by as much. A solar cell's efficiency could be far from this one.", "The remaining notes are on the crystal's structure and ground state.", "The ground state's band edges weren't searched for again with spin–orbit coupling, so its gap with that may be too wide."]}, "run_times": {"this_property": ["Our DFT code, HSE06 single point with band energies (8 atoms, 45 k-points, bands at 4 k-points): 1.9 min on 16 vCPUs (Intel Xeon).", "Our DFT code, r²SCAN+rVV10 single point with independent-particle optics (8 atoms, 60 k-points, 30-point k-mesh for the optics, 110 bands, k·p interpolation between the k-points): 89 s on 4 vCPUs (Intel Xeon).", "Our DFT code, r²SCAN+rVV10 single point with independent-particle optics (8 atoms, 60 k-points, 1 k-point for the optics, 27 empty bands): 37 s on 4 vCPUs (Intel Xeon).", "Together these used 39 vCPU-minutes."]}}